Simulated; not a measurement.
{"formula": "K3Ag2PuBr9", "space_group": "C2/m", "property": "electric field gradients and quadrupole couplings", "method": {"name": "r²SCAN+U (U = 1 eV on Pu)", "program": "dft", "known_error": "In our tests on 74 crystals, none a known magnet or with a U, 83 quadrupole couplings lay typically 10% from the measured ones, but small ones can be far off, and in four salts with nearly degenerate d orbitals Fe's Mössbauer splittings were mostly 1.6 to 3 times too large."}, "notes": ["The gradients are for atoms at rest. Vzz is the tensor's principal value of largest size. A coupling is the size of eQVzz/h, for the isotope's tabulated quadrupole moment Q (Stone, IAEA, INDC(NDS)-0833, 2021). A site's number counts its element's sites in the structure's order.", "Spin–orbit coupling is left out, which can move the gradients at and beside Pu. In our tests it moved some heavy elements' by next to nothing, and Bi's in Bi₂Se₃ by over half.", "The gradients are those of the magnetic state, whose order, uneven filling of the orbitals or slight distortion can give a site a gradient or an asymmetry that the structure's symmetry forbids. Where it makes a site's atoms differ, the largest is given. An NQR line leaves out the hyperfine field of that order, which would split it.", "The remaining notes are on the crystal's structure and ground state.", "r²SCAN+U can choose the wrong magnetic order, or give one to a crystal that really has none."], "caution": "Some of these results are doubtful; see the notes after them.", "values": {"sites": {"K1": {"Vzz_1e21_V_per_m2": 0.64, "asymmetry": 0.12, "isotope": "39K", "quadrupole_coupling_size_MHz": 0.934, "highest_NQR_line_MHz": 0.468}, "K2": {"Vzz_1e21_V_per_m2": -0.6, "asymmetry": 0.16, "isotope": "39K", "quadrupole_coupling_size_MHz": 0.871, "highest_NQR_line_MHz": 0.438}, "Ag": {"Vzz_1e21_V_per_m2": 1.8, "asymmetry": 0.56}, "Pu": {"Vzz_1e21_V_per_m2": null}, "Br1": {"Vzz_1e21_V_per_m2": 38.1, "asymmetry": 0.1, "Vzz_axis": "towards a neighbouring Ag", "isotope": "79Br", "quadrupole_coupling_size_MHz": 285, "highest_NQR_line_MHz": 143}, "Br2": {"Vzz_1e21_V_per_m2": 23.0, "asymmetry": 0.05, "Vzz_axis": "towards a neighbouring Ag", "isotope": "79Br", "quadrupole_coupling_size_MHz": 172, "highest_NQR_line_MHz": 86.0}, "Br3": {"Vzz_1e21_V_per_m2": 16.1, "asymmetry": 0.5, "Vzz_axis": "towards a neighbouring Ag", "isotope": "79Br", "quadrupole_coupling_size_MHz": 120, "highest_NQR_line_MHz": 62.5}, "Br4": {"Vzz_1e21_V_per_m2": 11.6, "asymmetry": 0.31, "Vzz_axis": "towards a neighbouring Pu", "isotope": "79Br", "quadrupole_coupling_size_MHz": 86.5, "highest_NQR_line_MHz": 44.0}}}, "structure": {"cell": {"a": 12.881, "b": 8.035, "c": 9.702, "beta": 92.39}, "sites": [["K", "2a", 0, 0, 0], ["K", "4i", 0.3302, 0, 0.2627], ["Ag", "4i", 0.3286, 0, 0.8349], ["Pu", "2c", 0, 0, 0.5], ["Br", "2b", 0, 0.5, 0], ["Br", "4e", 0.25, 0.25, 0], ["Br", "4i", 0.2141, 0, 0.5868], ["Br", "8j", 0.0445, 0.2395, 0.3012]], "relaxed_in": "r²SCAN+U (U = 1 eV on Pu)", "starting_structure": "a calculated one from the Alexandria database"}, "ground_state": {"method": "r²SCAN+U", "program": "dft", "energy_above_hull_meV_per_atom": 53, "magnetic_order": "ferromagnetic"}, "notes_on_the_results": {"notes": ["In 10²¹ V/m², Vzz comes out as +10.7 (asymmetry 0.67) at Pu. That isn't given as a value, since the f shell may be partly filled, and this calculation can't be relied on for which of its orbitals are filled.", "By Löwdin's projections, Br1's p orbital along the axis of Vzz holds 1.65 electrons, and the two across it 1.95 each on average; Br2's p orbital along the axis of Vzz holds 1.76 electrons, and the two across it 1.94 each on average; Br3's p orbital along the axis of Vzz holds 1.73 electrons, and the two across it 1.86 each on average. These counts move charge from anions to cations, so they compare only between sites with like neighbours, and to about 0.03 electron. In our tests such counts followed large changes of a gradient, but not always those of about 10%.", "At K1, K2 and Ag, a coarser mesh of k-points may change the gradient by up to a quarter, or by 0.04 × 10²¹ V/m² where it is small.", "The remaining notes are on the crystal's structure and ground state.", "The crystal's relaxation moved far from the starting structure.", "The crystal's relaxation began in space group P-3m1 with 15 atoms in the primitive cell, and didn't keep that symmetry.", "The ground state's moments on plutonium are the spins alone, without the orbital moments that spin–orbit coupling brings. The real moments on plutonium, and their order, may be quite different, or they may vanish.", "The electrons with a U may settle in several states, and this is the lowest that a search found in this cell. An order of f orbitals can distort a crystal far more here than it really does.", "The ground state's Fermi level lies about 0.3 eV below a gap of about 0.7 eV, with 1 hole between them for every 15 atoms.", "The crystal comes out as a metal with its U, which suits insulators: a U favours moments, and an order of charges or orbitals that would open a gap can be missed."]}, "run_times": {"this_property": ["r²SCAN+U single point with electric field gradients, 2 runs (15 atoms, spin-polarised): 96 s (192 k-points) and 5.7 min (384 k-points) on 16 vCPUs (Intel Xeon).", "r²SCAN+U single point (15 atoms, 256 k-points, spin-polarised): 3.4 min on 16 vCPUs (Intel Xeon).", "Together these used 2.8 vCPU-hours."]}}